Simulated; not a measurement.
{"formula": "V4SnSiC2", "space_group": "P-6m2", "property": "plasma frequency and Fermi velocity", "method": {"name": "r²SCAN", "program": "The DFT code and BoltzTraP2 26.3.1", "known_error": "In our tests on 28 metals, its plasma frequencies missed the measured ones by 13% in the median and were mostly too high, most of all in the magnets Fe and FeSn, at 1.7 and 2.6 times the measured."}, "notes": ["BoltzTraP2 interpolated the bands from 208 irreducible k-points. The sums over the Fermi surface are at 300 K, without spin–orbit coupling. The plasma frequency is Drude's, unscreened. All electrons are taken to have one mean free path λ, which isn't calculated. Correlations that make electrons heavier are left out.", "These are the figures of the magnetic order that is given, and can change much with that order.", "The remaining notes are on the crystal's structure and ground state.", "r²SCAN puts grey tin, the reference for Sn, about 0.1 eV per atom too far below white tin, the metal (against the real difference in Mehl et al., arXiv:2010.07168). So a metal's formation energy can be about 0.1 eV too high for each Sn atom, as our fit to measured intermetallics also finds, with a wide scatter. That changes its energy above the hull only where elemental Sn is a competing phase."], "caution": "The crystal's structure or ground state is in some doubt; see the notes after the results.", "structure": {"cell": {"a": 3.028, "c": 12.378}, "sites": [["V", "2g", 0, 0, 0.3528], ["V", "2h", "1/3", "2/3", 0.1816], ["Sn", "1a", 0, 0, 0], ["Si", "1d", "1/3", "2/3", 0.5], ["C", "2i", "2/3", "1/3", 0.2647]], "relaxed_in": "r²SCAN", "starting_structure": "a calculated one from the Open Quantum Materials Database"}, "values": {"plasma_frequency_eV": 3.43, "rms_fermi_velocity_1e5_m_per_s": 2.97, "resistivity_times_mean_free_path_1e-16_ohm_m2": 14.4, "lowest_plasma_frequency_eV": 2.19, "highest_plasma_frequency_eV": 3.91, "resistivity_times_mean_free_path_along_best_axis_1e-16_ohm_m2": 11.2, "resistivity_times_mean_free_path_along_worst_axis_1e-16_ohm_m2": 32.7, "spin_polarisation_of_current_percent": -2}, "ground_state": {"method": "r²SCAN", "program": "dft", "energy_above_hull_meV_per_atom": 117, "magnetic_order": "ferromagnetic", "kind_of_order_is_decided_in_this_method": false}, "notes_on_the_results": {"notes": ["The plasma frequency is 3.91 eV in the ab plane and 2.19 along c, with a root mean square of 3.43.", "The resistivity times λ is 11.2 × 10⁻¹⁶ Ω m² in the ab plane and 32.7 along c, with a harmonic mean of 14.4.", "The mean plasma frequency is 2.40 eV for the majority spin and 2.45 eV for the minority spin, which add in squares. In these sums the two spins have 0.42 and 0.20 states per eV and atom, with root-mean-square velocities of 2.53 and 3.72 × 10⁵ m/s. With one relaxation time, the current's spin polarisation is 2%, in favour of the minority spin.", "The remaining notes are on the crystal's structure and ground state.", "The magnetic order is undecided, since the lowest states are too close to rank with confidence. DFT often gives a metal weak moments that the real one lacks, so this one's may not be real."]}, "run_times": {"this_property": ["r²SCAN single point with band energies, 3 runs (8 atoms, 1,024 k-points, spin-polarised): from 16 s (bands at 320 k-points) to 27 s (bands at 81 k-points) on 16 vCPUs, summing to 68 s.", "BoltzTraP2, band interpolation and Boltzmann transport, 2 runs (8 atoms, 13 bands): 8 s (81 irreducible k-points) and 8 s (208 irreducible k-points) on 4 vCPUs (Intel Xeon).", "Together these used 19 vCPU-minutes."]}}